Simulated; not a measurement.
{"formula": "SrCa4Sn15", "space_group": "P4/mmm", "property": "optical response and colour of a metal", "method": {"name": "r²SCAN", "program": "dft", "known_error": "In our tests on 21 metals, its reflectance near 633 nm missed the measured one by 4 percentage points in the median, but by 19 to 28 in copper, TiN and AuAl₂, and in an earlier test by 38 in VN."}, "notes": ["The spectrum is that of independent particles, without local fields or spin–orbit coupling. The free electrons' damping isn't calculated, but taken as 0.1 eV. The transitions between bands are smeared by 0.1 eV, and their lifetimes, which would smooth peaks and dips, are left out.", "A reflectance is a flat surface's at normal incidence, and the colour is that of its mirror reflection in daylight. They and ε are means over polarisations. The film is free-standing and has that mean ε, and the sunlight is AM1.5G. The sphere is far smaller than the wavelength, and a value for a range is a mean over photon energy.", "The lowest plasmon is taken as the first energy at which ε₁ rises through zero with an ε₂ under 2, or under 5 if that zero is sharp. The strongest peak of energy loss can lie far higher. Over 8 eV ε₁ often grazes zero, so the plasmon can be many eV wide, and another zero could have counted. Its energy hasn't been tested against measurement.", "The remaining notes are on the crystal's structure and ground state.", "r²SCAN puts grey tin, the reference for Sn, about 0.1 eV per atom too far below white tin, the metal (against the real difference in Mehl et al., arXiv:2010.07168). So a metal's formation energy can be about 0.1 eV too high for each Sn atom, as our fit to measured intermetallics also finds, with a wide scatter. That changes its energy above the hull only where elemental Sn is a competing phase."], "structure": {"cell": {"a": 4.76, "c": 23.787}, "sites": [["Sr", "1a", 0, 0, 0], ["Ca", "2g", 0, 0, 0.2025], ["Ca", "2g", 0, 0, 0.4008], ["Sn", "1c", 0.5, 0.5, 0], ["Sn", "2e", 0, 0.5, 0.5], ["Sn", "2h", 0.5, 0.5, 0.2026], ["Sn", "2h", 0.5, 0.5, 0.401], ["Sn", "4i", 0, 0.5, 0.1037], ["Sn", "4i", 0, 0.5, 0.3018]], "relaxed_in": "r²SCAN", "starting_structure": "a calculated one from the Alexandria database"}, "values": {"unscreened_plasma_energy_of_free_electrons_eV": 4.8, "least_unscreened_plasma_energy_over_polarisations_eV": 4.73, "polarisation_of_plasmon_and_onset": "none, as they are those of the mean ε", "lowest_plasmon_eV": 13.19, "interband_onset_eV": null, "reflectance_percent": {"450 nm": 81, "550 nm": 85, "633 nm": 84, "650 nm": 83}, "permittivity_at_633_nm": {"ε1": -32, "ε2": 21}, "interband_ε2": {"0.5 eV": 199, "0.75 eV": 135, "1 eV": 86, "1.25 eV": 47, "1.5 eV": 39, "2 eV": 19, "3 eV": 6.1, "5 eV": 5.0}, "plasmonic_quality_−ε1/ε2_at_633_nm": 1.6, "colour_CIELAB": {"L*": 94, "a*": -1, "b*": 3, "C*": 3}, "sunlight_absorbed_by_an_opaque_piece_percent": 17, "daylight_through_a_10_nm_film_percent": 18, "width_of_hyperbolic_range_eV": 0.0, "absorption_of_a_small_sphere_in_water_um2_per_um3": {"400 to 700 nm": 8.9, "700 to 1350 nm": 1.7}, "mean_interband_ε2_from_800_to_2500_nm": 93}, "ground_state": {"method": "r²SCAN", "program": "dft", "energy_above_hull_meV_per_atom": 60, "magnetic_order": "none"}, "notes_on_the_results": {"notes": ["The free electrons' plasma energy is 4.80 eV (4.8 across c and 4.7 along c). With the transitions between bands, the lowest plasmon lies at 13.19 eV, where the mean ε₁ rises through zero and ε₂, with the free electrons' part, is 0.18.", "The mean ε₂ of the transitions between bands is already over 1 at 0.3 eV, the lowest energy that is looked at, so no onset is given. A clear window, in which it stays under 1 just above the plasmon, is looked for only where the plasmon lies under 5 eV.", "The absorption of a small sphere of it in water has no strong, clear peak between 0.5 and 5 eV, but rises to 106 μm² per μm³ by 5 eV. The sphere's plasmon needs ε₁ near −3.5 and a small ε₂."]}, "run_times": {"this_property": ["r²SCAN single point with independent-particle optics (20 atoms, 128 k-points, 64-point k-mesh for the optics, 305 bands, k·p interpolation between the k-points): 6.0 min on 4 vCPUs (AMD EPYC)."]}}